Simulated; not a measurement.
{"formula": "Nb4AuSnB2", "space_group": "P-6m2", "property": "orbital make-up of the electronic states", "method": {"name": "r²SCAN, with Löwdin's projections of the states", "program": "our DFT code", "known_error": "In our tests on 61 crystals, our DFT code and VASP agreed within 0.05 eV on a centre and 1 point on a share nine times in ten, but another choice of orbitals often changes a share by 10 to 60% of itself, and typically moves a centre by 0.1 eV, or by 0.3 for an early metal's d and 0.7 for a metal's p."}, "notes": ["Our DFT code projects the states on free atoms' orbitals, made orthogonal by Löwdin's method, and our own script averages over energy, so counts and shares are approximate.", "A shell's centre is the mean energy of the middle 80% of its filled states, over all its element's atoms, and its marks are the means around their 10% and 90% points. Its count includes its share of the bonds, so a formally empty shell has one too.", "Energies are from the Fermi level, and states are counted down to −12 eV, or −17 for Nb 4d, Sn 5s, Sn 5p and B 2p. A shell may have gaps between its marks, so its centre is a mean and needn't be a level. Weight in a distant band can pull a mark far out, and the centre too.", "Densities of states are of both spins, and are converged to about 5%, except beside narrow peaks and in dips. Those at the Fermi level are averaged over about 0.1 eV, so beside a steep edge they take in its tail.", "The rest of the states lies in shells that aren't named, such as most elements' outer s, or in no orbital, as between the atoms. Most metals' empty p shells aren't projected on, so their neighbours' counts and shares take in part of that weight.", "These states are calculated without spin–orbit coupling, which would split Au 5d and Sn 5p."], "values": {"filled_shells": {"Nb 4d": {"electrons_per_atom": 4.1, "centre_eV": -2.71, "lower_mark_eV": -6.3, "upper_mark_eV": -0.6}, "Au 5d": {"electrons_per_atom": 9.5, "centre_eV": -4.85, "lower_mark_eV": -5.8, "upper_mark_eV": -3.1}, "Sn 5s": {"electrons_per_atom": 1.3, "centre_eV": -7.93, "lower_mark_eV": -10.6, "upper_mark_eV": -3.7}, "Sn 5p": {"electrons_per_atom": 2.6, "centre_eV": -3.58, "lower_mark_eV": -7.9, "upper_mark_eV": -1.6}, "B 2p": {"electrons_per_atom": 2.4, "centre_eV": -3.04, "lower_mark_eV": -4.9, "upper_mark_eV": -1.9}}, "states_at_the_fermi_level_per_eV_per_atom": 0.46, "mean_states_per_eV_per_atom_in_ranges_from_the_fermi_level": {"−1.5 to 0 eV": 0.46, "−0.3 to 0 eV": 0.45, "0 to 0.3 eV": 0.47, "0 to 1.5 eV": 0.59}, "shares_at_the_fermi_level_percent": {"Nb 4d": 76, "B 2p": 5, "Au 5d": 3, "Sn 5p": 3, "the rest": 13}, "states_at_the_fermi_level_per_eV_per_atom_of_its_element": {"Nb 4d": 0.7, "Au 5d": 0.12, "Sn 5s": 0.007, "Sn 5p": 0.11, "B 2p": 0.086}}, "structure": {"cell": {"a": 3.248, "c": 13.959}, "sites": [["Nb", "2g", 0, 0, 0.3346], ["Nb", "2h", "1/3", "2/3", 0.1561], ["Au", "1a", 0, 0, 0], ["Sn", "1d", "1/3", "2/3", 0.5], ["B", "2i", "2/3", "1/3", 0.2443]], "relaxed_in": "r²SCAN", "starting_structure": "a calculated one from the Open Quantum Materials Database"}, "ground_state": {"method": "r²SCAN", "program": "our DFT code", "energy_above_hull_meV_per_atom": 99, "magnetic_order": "none"}, "notes_on_the_results": {"notes": ["Within 1.5 eV of the Fermi level the density of states, per eV and atom and averaged over about 0.1 eV, is highest (0.77) at +1.35 eV. Within 1.5 eV of the Fermi level it is lowest (0.32) at −1.10 eV."]}, "run_times": {"this_property": ["Our DFT code, r²SCAN single point with density of states (8 atoms, 507 k-points, 2,645-point k-mesh for the density of states): 83 s on 4 vCPUs (Intel Xeon)."]}}